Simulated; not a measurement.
{"series": "Si2H6* → 2 SiH3* on Ru(0001)", "what_changes": "the layer that covers the face", "about": "These values are gathered from the members' own records, and the series may have further members that aren't given here. A pair of members is compared in the methods that have both. The methods disagree on it if two put it in opposite orders, each by more than any stated margin, and it's otherwise too close to tell if one is within that margin. Signs are counted likewise. A percentage is null where the mean size is within the margin. Agreement between methods doesn't show that they're right.", "quantities": [{"quantity": "the top above the free molecule, in eV", "methods_and_checks": ["Plane-wave PAW DFT. rev-vdW-DF2 made the structures and vibrations, from starts that learned potentials proposed, and r²SCAN+rVV10, optB88-vdW and RPBE are single points on those structures. optB88-vdW is close kin to rev-vdW-DF2, so their agreement shows little. RPBE has no dispersion, so it binds large fragments too weakly, to the slab and to each other. A star marks what is adsorbed. Energies are electronic, with no zero-point energy unless they say so. PET-MAD ran with D3 dispersion. A covered cell keeps its whole layer, and no barrier to getting through that is counted. Against 15 barriers of small molecules on Ru, Rh, Ir and NiAl, derived from measurements (three are those of functionals that match molecular beams, one of them RPBE), the mean absolute error was 0.41 eV (46% of the mean size) in rev-vdW-DF2, 0.50 (55%) in r²SCAN+rVV10, 0.35 (39%) in optB88-vdW and 0.16 (18%) in RPBE. On average rev-vdW-DF2 put the 7 from the gas 0.56 eV (77%) too low, the 5 splittings on the surface 0.29 eV (31%) too low and the 3 recombinations 0.28 eV (22%) too high. In rev-vdW-DF2, 29 differences between them of over 0.2 eV (0.87 on average) were 58% off, and 86% had the right sign. So rev-vdW-DF2 missed our pass mark (0.2 eV and 25%, with differences under 50% off and 85% right in sign). RPBE met it. Trends between faces are barely tested. No measured case had a halogen, a precursor or a large ligand, or was on Mo or a silicide. That check is of clean faces. Among spectators only two values were checked, water's binding among O on Ru and CO's barrier to burning among O on Rh (with 0.44 of a layer, against the measured 0.5), and the mean absolute error was 0.18 eV (20% of the mean size) in rev-vdW-DF2, 0.33 (37%) in r²SCAN+rVV10, 0.18 (21%) in optB88-vdW and 0.27 (30%) in RPBE. These are too few for a pass."], "members": [{"member": "hfac*, 2 in the cell, or 1.3 a nm² (hfac is hexafluoroacetylacetonate, C5HO2F6)", "note": "On the lowest proposed path DFT couldn't converge this step's saddle, so the barrier is only an estimate, which may be too high or too low. Its own record lists doubts.", "r²SCAN+rVV10": -5.34, "optB88-vdW": -4.27, "RPBE": -3.19}, {"member": "acac*, 3 in the cell, or 1.9 a nm² (acac is acetylacetonate, C5H7O2)", "note": "The Si–Si distance is already 3.10 Å in the minimum before this saddle, which is past what counts as a bond. Its own record lists doubts.", "rev-vdW-DF2": -3.7, "r²SCAN+rVV10": -4.4, "optB88-vdW": -3.4, "RPBE": -2.4}, {"member": "acac*, 4 in the cell, or 2.5 a nm² (acac is acetylacetonate, C5H7O2)", "note": "Its own record lists doubts.", "rev-vdW-DF2": -3.67, "r²SCAN+rVV10": -4.23, "optB88-vdW": -3.51, "RPBE": -2.8}, {"member": "Me-amd*, 5 in the cell, or 3.1 a nm² (Me-amd is N,N'-dimethylacetamidinate, C4H9N2)", "note": "On the lowest proposed path DFT couldn't converge this step's saddle, so the barrier is only an estimate, which may be too high or too low. Its own record lists doubts.", "r²SCAN+rVV10": -0.99, "optB88-vdW": -0.38, "RPBE": 1.5}, {"member": "Cl*, 6 in the cell, or 5.9 a nm²", "note": "Its own record lists doubts.", "rev-vdW-DF2": -2.35, "r²SCAN+rVV10": -2.7, "optB88-vdW": -2.11, "RPBE": -0.73}, {"member": "O*, 6 in the cell, or 5.9 a nm²", "note": "Its own record lists doubts.", "r²SCAN+rVV10": -3.99, "optB88-vdW": -2.94, "RPBE": -2.0}, {"member": "Si*, 12 in the cell, or 11.8 a nm²", "note": "Its own record lists doubts. ", "rev-vdW-DF2": 0.3, "r²SCAN+rVV10": 0.24, "optB88-vdW": 0.37, "RPBE": 1.15}]}]}